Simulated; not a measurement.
{"formula": "KHg6", "space_group": "Pnma", "property": "relaxed structure and formation energy", "method": {"name": "r²SCAN", "program": "dft", "known_error": "On alloys and other crystals with few anions or none in our tests, it missed measured formation enthalpies by 0.05 eV per atom and volumes by 1.5% on average. Its competing phases and elements may have used any of our builds. Put on one zero, their energies agreed within 0.13 meV per atom in nine of ten, but about one magnetic run in fifty ended in another state."}, "notes": ["The values with spin–orbit coupling rest on a further run, with no atom moved. All the others leave it out.", "The hull is built from a list of measured and predicted phases of these elements, in the same method. Most of those were relaxed by a learned potential and then loosely by DFT, which in a few left the potential's cell as it was.", "The states at the Fermi level are averaged over about 0.1 eV.", "A label such as Hg1 counts that element's sites, in the structure's order.", "The formation energy is relative to bcc K and solid Hg.", "Our list of phases has no other structure of this formula, so none was compared."], "structure": {"cell": {"a": 13.824, "b": 5.455, "c": 10.646}, "sites": [["K", "4c", 0.1834, 0.25, 0.1236], ["Hg", "4c", 0.1619, 0.25, 0.4828], ["Hg", "4c", 0.1868, 0.25, 0.7581], ["Hg", "4c", 0.3666, 0.25, 0.3835], ["Hg", "4c", 0.398, 0.25, 0.8526], ["Hg", "4c", 0.4593, 0.25, 0.1275], ["Hg", "4c", 0.4936, 0.25, 0.6048]], "relaxed_in": "r²SCAN", "before_relaxation": {"source": "a calculated one from the Materials Project", "space_group": "Pnma", "cell": {"a": 13.803, "b": 5.442, "c": 10.783}, "sites": [["K", "4c", 0.1812, 0.25, 0.1298], ["Hg", "4c", 0.1513, 0.25, 0.4937], ["Hg", "4c", 0.195, 0.25, 0.7662], ["Hg", "4c", 0.3589, 0.25, 0.3959], ["Hg", "4c", 0.408, 0.25, 0.8563], ["Hg", "4c", 0.4526, 0.25, 0.1394], ["Hg", "4c", 0.498, 0.25, 0.6045]]}}, "values": {"formation_energy_eV_per_atom": -0.177, "energy_above_hull_meV_per_atom": 0, "cohesive_energy_eV_per_atom": 0.69, "band_gap_eV": 0.0, "states_at_fermi_level_per_eV_per_atom": 0.28, "unenhanced_sommerfeld_coefficient_mJ_per_K2_per_mol_of_atoms": 0.67, "density_g_per_cm3": 10.28, "volume_Å3_per_atom": 28.67, "magnetic_order": "none", "formation_energy_with_spin_orbit_eV_per_atom": -0.177, "band_gap_with_spin_orbit_eV": 0.0, "states_at_fermi_level_with_spin_orbit_per_eV_per_atom": 0.31, "dimensions_of_bonding": 3, "is_polar": false, "nearest_neighbours_Å": {"Hg–Hg": 2.94, "K–Hg": 3.56}, "neighbours": {"K": "17 Hg at 3.56 to 4.14 Å", "Hg1 and Hg2": "5 Hg at 2.95 to 3.17 Å and 3 K at 3.56 to 3.89 Å [more Hg from 3.55 Å]", "Hg3": "7 Hg at 2.94 to 3.34 Å and 3 K (1 at 3.75 and 2 at 3.80 Å)", "Hg4": "7 Hg at 2.95 to 3.37 Å and 3 K (2 at 3.83 and 1 at 4.14 Å) [2 more Hg at 4.05 to 4.16 Å]", "Hg5": "9 Hg at 3.01 to 3.67 Å and 2 K at 3.81 and 4.08 Å [4 more Hg at 4.00 to 4.01 Å]", "Hg6": "7 Hg at 2.94 to 3.53 Å and 3 K (1 at 3.58 and 2 at 3.67 Å)"}, "lowest_mixture_of_other_formulas": [{"formula": "KHg11", "space_group": "Pm-3m", "share_of_atoms": 0.571, "formation_energy_eV_per_atom": -0.114, "structure_is_from": "the Materials Project"}, {"formula": "K2Hg7", "space_group": "P-3m1", "share_of_atoms": 0.429, "formation_energy_eV_per_atom": -0.248, "structure_is_from": "the Materials Project"}], "energy_above_that_mixture_meV_per_atom": -5}, "notes_on_the_results": {"notes": ["DFT reaches this structure both by itself and after a learned potential has taken the relaxation's first steps. No distortion of lower symmetry was looked for, except any that an order of spins or orbitals brings, so the crystal may be unstable against one.", "No lower state came from starting with parallel spins."]}, "run_times": {"relaxation_and_ground_state": ["The learned potential PET-MAD, first guess at the structure, which DFT may not use (28 atoms): 15 s on 4 vCPUs (AMD EPYC).", "r²SCAN single point (28 atoms, 16 k-points, spin-polarised): 87 s on 4 vCPUs (Intel Xeon).", "r²SCAN single point, 5 runs (28 atoms): from 11 s (40 k-points, light settings) to 38 s (40 k-points, spin-polarised, light settings) on 16 vCPUs, summing to 2.1 min.", "r²SCAN relaxation, 3 runs (28 atoms): from 20 s (24 k-points, 5 steps) to 3.3 min (60 k-points, 9 steps) on 16 vCPUs, summing to 4.4 min.", "r²SCAN single point with band energies (28 atoms, 60 k-points, bands at 90 k-points): 68 s on 16 vCPUs (AMD EPYC).", "r²SCAN single point with density of states (28 atoms, 32 k-points, 256-point k-mesh for the density of states): 67 s on 16 vCPUs (Intel Xeon).", "r²SCAN+SOC single point with density of states (28 atoms, 32 k-points, 256-point k-mesh for the density of states): 3.1 min on 16 vCPUs (Intel Xeon).", "Together these used 3.3 vCPU-hours."]}}